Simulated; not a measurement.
{"material": "A free film of polar orthorhombic (Pca2₁) ZrO2 with (111) faces, 5 layers of cations thick, at its crystal's own lattice, with 4 × (O added as a peroxide) on each face of the cell", "series": ["A free film of polar orthorhombic (Pca2₁) ZrO2 with (111) faces, 5 layers of cations thick, at its crystal's own lattice, with both faces ended alike. What changes is the ending.", "A free film of a compound in the phase polar orthorhombic (Pca2₁) with (111) faces, 5 layers of cations thick, at its crystal's own lattice, with 4 × (O added as a peroxide) on each face of the cell. What changes is the compound.", "A free film of ZrO2 with faces that come from the fluorite cube's {111}, 5 layers of cations thick, at its crystal's own lattice, with 4 × (O added as a peroxide) on each face of the cell. What changes is the phase and its face.", "A free film of polar orthorhombic (Pca2₁) ZrO2 with (111) faces, 5 layers of cations thick, at its crystal's own lattice, with n × (O added as a peroxide) on each face of the cell. What changes is the number n."], "method": "Plane-wave PAW DFT in VASP 6.6.1, with static nuclei and a 600 eV cutoff, on a neutral periodic film of Zr20O48 with 14 Å of vacuum and a dipole correction. It was cut from the crystal's r²SCAN+rVV10 structure (indexed on a cell of 5.273, 5.062 and 5.085 Å at 90.0°, 90.0° and 90.0°), with a face of 7.175 × 7.310 Å at 60.8°. Energies are on a 1×2 k-mesh that is shifted off Γ. Levels are on a 2×2 one with Γ, which can miss a band's edge, and so are HSE06's energies, as differences from r²SCAN+rVV10's. One-shot HSE06 is HSE06's energy and levels on r²SCAN+rVV10's orbitals, without self-consistency. There is no vibrational energy, substrate or electrode. The learned potential PET-MAD, with an electrostatic term of ours, relaxed 1486 arrangements of a face on 1 cut of the crystal, with the inside held, and then 40 whole films. It also relaxed 9 starts made from the forms that like films take at another thickness or strain, in a smaller cell or in a like compound. With steps from PET-MAD, r²SCAN+rVV10 relaxed 4 structures, and this is the lowest that keeps the phase. The others ended +0.00, +0.01 and +0.08 eV from it. No larger cell was searched, and no other phase unless this film or a like one fell into it. Every atom was free, with no symmetry. The other functionals' values are single points on that structure and on its crystal's. By our own marks, a film keeps its phase if at most a twentieth of its middle layers' bonds break, as few are new, and as vectors they lie within 0.35 Å of the crystal's on average. A bond that moves by over 1.2 Å counts as broken.", "known_errors": ["We have no measured energy for this sort of ending.", "The crystals' ionisation energies in HSE06, one-shot or self-consistent, against 9 from photoemission on oxides and GaN: 7% off on average (our mark is 10%), and 3 are too large in size; the changes between them are 71% off (mark 50%), and 24 of 27 go the right way. This missed our marks.", "A search with twice the effort, from another seed, found a lower form, by over 0.02 J/m², in 3 of 34 films with an ending or moved ions that keep their phase. The largest gain was 0.09 J/m², or 8% of their mean surface energy.", "The records give the forms so found, but a film with no such start may have missed as much.", "In PBEsol, Quantum ESPRESSO's energies for each area differ from VASP's by 1.1% on average, in 82 of our bare films.", "On average over the 319 of our bare ZrO2 films that had both, one-shot HSE06 differs from self-consistent HSE06 by 0.2% in the energy for each area, +0.05 eV (+0.6%) in the ionisation energy and +0.12 eV (+2.4%) in the gap."], "doubts": ["Some of these results are doubtful; see the notes after them."], "thickness_at_the_crystal's_density_nm": 1.48, "r²SCAN+rVV10_phase": "Of the 53 bonds that its middle has as cut, it has broken 0, and it has made 0 new. As vectors they lie 0.15 Å from the crystal's. The coordination there is 6.5. So it keeps its phase.", "energies": {"about": "The film's energy over that of its crystal and the gases, for the area of its two faces, so it's their mean. The cell takes up 4 O2, as free molecules at 0 K.", "excess_energy_J_per_m2": {"r²SCAN+rVV10": 2.178, "r²SCAN": 2.082, "PBEsol": 1.769, "LDA": 1.573, "one-shot HSE06": 2.162, "spread_as_percent_of_the_main_value": 28}, "the_compound's_usual_phase": "monoclinic (P2₁/c)", "the_film's_energy_over_that_phase's_crystal_and_the_gases_meV_per_cation": {"r²SCAN+rVV10": 656.9, "r²SCAN": 644.5, "PBEsol": 557.6, "LDA": 489.3, "one-shot HSE06": 680.0}, "its_own_crystal's_part_of_that_meV_per_cation": {"r²SCAN+rVV10": 34.8, "r²SCAN": 50.0, "PBEsol": 52.3, "LDA": 40.1, "one-shot HSE06": 62.4}, "coverage": "8.74 × (O added as a peroxide) per nm²", "energy_of_the_change_from_the_bare_film_eV": {"for": "each (O added as a peroxide)", "r²SCAN+rVV10": 0.421, "r²SCAN": 0.524, "PBEsol": 0.341, "LDA": 0.028, "one-shot HSE06": 0.655, "methods_agree_on_the_sign": "too close to tell"}}, "r²SCAN+rVV10_stress": {"about": "The film's stress beyond its crystal's, as the mean of its two faces. It's positive where a face would shrink, and x is along the cell's first axis.", "excess_stress_N_per_m": {"xx": -0.63, "yy": -1.16, "xy": -0.53}}, "r²SCAN+rVV10_polarisation": {"the_crystal's_bound_charge_by_formal_charges": "0.91 e on each face of the cell (32 μC/cm²), positive on the bottom", "cations'_mean_shift_against_the_anions_along_x_y_and_the_normal_A": {"in_the_crystal": [0.205, -0.115, -0.169], "in_the_film's_middle": [0.19, -0.085, -0.054]}, "about_that_shift": "The film's is the crystal's, plus the mean change in each middle cation's offset from the centre of the 8 anions that are its nearest in the unstrained crystal. ", "that_shift_in_the_middle_along_the_crystal's_as_percent_of_it": 69}, "levels_eV": {"the_top's_vacuum_over_the_bottom's": {"r²SCAN+rVV10": 1.09, "r²SCAN": 1.09, "PBEsol": 0.96, "LDA": 0.98}, "about_the_edges": "Against the vacuum beside each face. The film's own edges are its last filled and first empty levels, wherever in the film they lie. The crystal's edges are those of the bulk, placed by the mean potential at the middle layers' cations, so they leave out surface states and confinement.", "the_film's_own_edges": {"r²SCAN+rVV10": {"top": {"ionisation_energy": 7.66, "electron_affinity": 5.4}, "bottom": {"ionisation_energy": 6.57, "electron_affinity": 4.31}, "gap": 2.26}, "one-shot HSE06": {"top": {"ionisation_energy": 8.51, "electron_affinity": 4.82}, "bottom": {"ionisation_energy": 7.42, "electron_affinity": 3.74}, "gap": 3.68}}, "the_crystal's_edges": {"r²SCAN+rVV10": {"top": {"ionisation_energy": 8.58, "electron_affinity": 4.2}, "bottom": {"ionisation_energy": 7.49, "electron_affinity": 3.11}, "gap": 4.39}, "one-shot HSE06": {"top": {"ionisation_energy": 9.33, "electron_affinity": 3.72}, "bottom": {"ionisation_energy": 8.24, "electron_affinity": 2.63}, "gap": 5.6}}, "change_in_the_crystal's_ionisation_energy_from_the_bare_film_as_the_faces'_mean": {"r²SCAN+rVV10": 0.6, "one-shot HSE06": 0.59, "methods_agree_on_the_sign": "yes"}}, "r²SCAN+rVV10_structure": {"about": "Coordinations are Hoppe's effective ones, with their weighted bond lengths. An anion's charge is Bader's, with its hydrogens'. A face's anions are those down to 1.2 Å under its outer layer of cations.", "space_group_within_0.05_A": "P1", "its_cut_leaves_two_like_faces": false, "the_crystal": {"coordination": 6.8, "bond_A": 2.148, "bader_charge_e": 2.68, "anions": ["4 O on 3 cations at 2.12 Å, -1.33 e", "4 O on 4 cations at 2.19 Å, -1.35 e"]}, "layers_of_cations_from_the_top": {"coordination": [7.3, 6.3, 6.5, 6.5, 7.4], "bond_A": [2.162, 2.128, 2.137, 2.138, 2.157], "bader_charge_e": [2.64, 2.68, 2.69, 2.68, 2.64]}, "spacings_between_them_A": [3.116, 3.006, 2.979, 3.026], "their_changes_from_the_crystal's_percent": [5.0, 1.3, 0.4, 2.0], "each_face's_anions_and_any_foreign_ones_inside": {"top": ["3 O on 3 cations at 2.09 Å, -1.31 e", "1 O on 4 cations at 2.22 Å, -1.33 e", "6 O of a peroxide on 2 cations at 2.20 Å, -0.63 e", "2 O of a peroxide on 3 cations at 2.25 Å, -0.75 e"], "bottom": ["2 O on 3 cations at 2.09 Å, -1.30 e", "2 O on 4 cations at 2.21 Å, -1.33 e", "1 O of a peroxide on 1 cation at 2.03 Å, -0.53 e", "4 O of a peroxide on 2 cations at 2.23 Å, -0.63 e", "3 O of a peroxide on 3 cations at 2.22 Å, -0.78 e"]}, "cell_A": [[7.175, 0.0, 0.0], [3.572, 6.378, 0.0], [0.0, 0.0, 29.5]], "fractional_positions": {"O": "0.1072 0.1746 0.7624; 0.7044 0.4758 0.7608; 0.7554 0.7777 0.7528; 0.2967 0.1852 0.7498; 0.2061 0.5722 0.7448; 0.7735 0.9628 0.7424; 0.7510 0.2996 0.7309; 0.3292 0.8426 0.7167; 0.1181 0.6508 0.6988; 0.7020 0.6284 0.6794; 0.0899 0.2187 0.6742; 0.5304 0.2386 0.6731; 0.9472 0.9478 0.6433; 0.4118 0.6088 0.6305; 0.4725 0.9745 0.6301; 0.9825 0.5413 0.6162; 0.8064 0.3218 0.5997; 0.3390 0.3326 0.5806; 0.7790 0.8812 0.5709; 0.1955 0.9405 0.5689; 0.5966 0.6352 0.5394; 0.0668 0.3117 0.5283; 0.1316 0.6710 0.5255; 0.6427 0.2256 0.5232; 0.4676 0.0135 0.4987; 0.9917 0.0290 0.4792; 0.4432 0.5529 0.4696; 0.8417 0.6314 0.4663; 0.2512 0.3197 0.4384; 0.7208 0.0074 0.4272; 0.3047 0.9104 0.4242; 0.7952 0.3553 0.4231; 0.1220 0.7012 0.4031; 0.6485 0.7180 0.3768; 0.1071 0.2390 0.3656; 0.5031 0.3139 0.3644; 0.9178 0.9922 0.3371; 0.3607 0.7105 0.3336; 0.9649 0.6005 0.3238; 0.4467 0.0452 0.3197; 0.7809 0.3783 0.3042; 0.3371 0.4258 0.2821; 0.1431 0.0164 0.2640; 0.7782 0.8808 0.2637; 0.8002 0.4584 0.2593; 0.3450 0.8268 0.2516; 0.1798 0.4797 0.2455; 0.6410 0.0719 0.2376", "Zr": "0.9774 0.4582 0.7262; 0.0178 0.9999 0.7087; 0.5197 0.9732 0.7030; 0.4756 0.5275 0.7003; 0.6457 0.1641 0.6070; 0.6633 0.6666 0.6066; 0.1385 0.2120 0.6048; 0.1303 0.7024 0.5973; 0.3210 0.3522 0.5064; 0.3103 0.8486 0.5040; 0.8009 0.8963 0.5007; 0.7924 0.3846 0.4971; 0.9842 0.0367 0.4050; 0.9676 0.5343 0.4019; 0.4593 0.5766 0.4004; 0.4463 0.0749 0.3969; 0.6174 0.7264 0.3046; 0.6466 0.1688 0.3019; 0.1195 0.2959 0.2966; 0.1244 0.7542 0.2908"}}, "notes_on_the_results": {"doubts": ["A triplet of the film was tried, and didn't converge.", "By formal charges, the crystal's polarisation and any moved ions leave over 11 μC/cm² on each face. So its energy and stress include those of the field and the changed polarisation throughout it, and aren't its faces' own."]}, "run_times": ["a crystal's r²SCAN+rVV10 relaxation in VASP, with steps from PET-MAD, 10 runs (12 to 24 atoms): 274 to 1,537 s each on 16 vCPUs (AMD EPYC, Intel Xeon).", "a search of the faces with the learned potential PET-MAD, 5 runs (60 to 68 atoms): 288 to 1,180 s each on 16 vCPUs (AMD EPYC, Intel Xeon).", "a film's r²SCAN+rVV10 relaxation in VASP, with steps from PET-MAD, 7 runs (60 to 68 atoms): 636 to 2,165 s each on 16 vCPUs (AMD EPYC, Intel Xeon).", "relaxations with the learned potential PET-MAD, 4 runs (60 to 68 atoms): 35 to 103 s each on 8 vCPUs (AMD EPYC, Intel Xeon).", "a film's single points in VASP, in r²SCAN+rVV10, r²SCAN, PBEsol and the LDA, with Bader's charges by critic2, 2 runs (60 to 68 atoms): 1,302 to 2,123 s each on 16 vCPUs (AMD EPYC, Intel Xeon).", "a film's single point in VASP, as a triplet, with no result: 10,905 s on 16 vCPUs (AMD EPYC).", "a film's one-shot HSE06 single point in VASP, after one in r²SCAN+rVV10, 2 runs (60 to 68 atoms): 1,203 to 1,707 s each on 16 vCPUs (AMD EPYC, Intel Xeon).", "a crystal's single points in VASP, in r²SCAN+rVV10, r²SCAN, PBEsol and the LDA, with Bader's charges by critic2 (12 atoms): 209 s on 8 vCPUs (Intel Xeon).", "a crystal's one-shot HSE06 single point in VASP, after one in r²SCAN+rVV10, 3 runs (12 atoms): 171 to 297 s each on 8 vCPUs (AMD EPYC).", "a crystal's single points in VASP, in r²SCAN+rVV10, r²SCAN, PBEsol and the LDA, with Bader's charges by critic2, 2 runs (12 atoms): 179 to 240 s each on 16 vCPUs (AMD EPYC).", "a crystal's r²SCAN+rVV10 relaxation in VASP, with steps from PET-MAD, 2 runs (12 atoms): 330 to 446 s each on 8 vCPUs (Intel Xeon).", "a molecule's r²SCAN+rVV10 relaxation in VASP, with steps from PET-MAD, and its single points in the other functionals (2 atoms): 832 s on 16 vCPUs (AMD EPYC)."]}